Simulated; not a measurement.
{"formula": "ZrVCl6", "space_group": "P-31c", "property": "magnetic ordering temperature, exchange couplings and magnons", "method": {"name": "r²SCAN+U+rVV10 (U = 1 eV on V) fit to collinear orders' energies, with a classical Monte Carlo", "program": "The DFT code and UppASD 6.0.2", "known_error": "On oxides and fluorides with a U it was mostly too low, and came within a quarter of the measured ordering temperature for 7 of 9 in our first test but only 1 of 11 in a second, where it gave 0.1 to 2 times the measured one, and it was far too high for a ferromagnetic iodide."}, "notes": ["These values belong to the calculated collinear order, which may well not be the real one, and another order would have others.", "The couplings are from the energies of collinear orders, with the relaxed crystal held. 10 runs were made, in cells of up to 32 atoms. The k-meshes have 12 to 32 points.", "The model leaves out anisotropy, which can hold a collinear order against a small gain.", "The Curie–Weiss temperature is much rougher than an ordering temperature, and can have the wrong sign where couplings compete.", "A coupling's neighbours are the number of such pairs that an atom of its first site has, on average.", "With the same couplings, quantum spins S would have mean-field and Curie–Weiss temperatures (S + 1)/S times as large as these classical ones.", "With a U the couplings and magnons may still be too strong. Classical spins order too low, which can hide that in the temperature.", "The remaining notes are on the crystal's structure and ground state.", "In our tests on five chlorides and bromides, the gap in r²SCAN with a U was up to 1.5 eV too narrow.", "r²SCAN+U+rVV10 can choose the wrong magnetic order, or give one to a crystal that really has none."], "caution": "Some of these results are doubtful; see the notes after them.", "structure": {"cell": {"a": 6.227, "c": 11.737}, "sites": [["Zr", "2c", "1/3", "2/3", 0.25], ["V", "2a", 0, 0, 0.25], ["Cl", "12i", 0.0141, 0.3343, 0.1289]], "relaxed_in": "r²SCAN+U+rVV10 (U = 1 eV on V)", "starting_structure": "a calculated one, made by putting other elements into a structure from the Materials Project or the Crystallography Open Database and relaxing it with the learned potential PET-OMat"}, "values": {"neel_temperature_K": null, "mean_field_temperature_K": null, "curie_weiss_temperature_K": -1.6, "model_keeps_the_order": false, "magnon_bandwidth_meV": null, "mean_spins_with_what_they_induce_μB": {"V": 3.0}, "chief_couplings": [{"pair": "V–V", "distance_Å": 5.87, "neighbours": 2, "spins": "opposed", "J_meV": -0.1}, {"pair": "V–V", "distance_Å": 6.23, "neighbours": 6, "spins": "parallel", "J_meV": -0.04}, {"pair": "V–V", "distance_Å": 8.56, "neighbours": 6, "spins": "opposed", "J_meV": 0.0}]}, "ground_state": {"method": "r²SCAN+U+rVV10", "program": "dft", "energy_above_hull_meV_per_atom": 0, "magnetic_order": "antiferromagnetic", "kind_of_order_is_decided_in_this_method": false}, "notes_on_the_results": {"notes": ["They are fitted to E = −Σ J e·e over pairs of unit vectors, so a positive J favours parallel spins. There are 3 couplings, out to 8.6 Å, which take in those of longer bonds. The fit has no separate term for one bond within that reach, at 8.56 Å, so its coupling is either missing or taken in by others. The fit misses the energies by 0.00 meV per spin, where those energies span 0.35 meV per spin. One of the orders lies 0.16 meV per spin below the calculated order.", "All of one atom's couplings add up to: V −0.05 meV. In such a sum each counts as positive where it favours this order. In the model, parallel spins lie 0.19 meV per spin above this order, with the structure held.", "Cooled in UppASD, the model ends in a spiral or canted state, 0.18 meV per spin below this order. In that state the V–V pairs at 6.23 Å that are parallel in this order have a mean cosine of −0.50, and the V–V pairs at 8.56 Å that are opposed in this order have a mean cosine of +0.50.", "In a classical Monte Carlo (UppASD) the cooled state orders at 0.68 K, against 1.2 K in mean field. Since that state isn't the collinear order that was calculated, neither of its temperatures is given as a value.", "The remaining notes are on the crystal's structure and ground state.", "The magnetic order is undecided, since the lowest states are too close to rank with confidence.", "The gap depends on the order: in r²SCAN+U+rVV10 and on the same k-points, another state, with a net moment of 3.0 μB per formula unit, has a gap that is 0.07 eV narrower."]}, "run_times": {"this_property": ["r²SCAN+U+rVV10 single point, 2 runs (16 atoms, 32 k-points, spin-polarised): 23 to 26 s each on 4 vCPUs (Intel Xeon).", "r²SCAN+U+rVV10 single point, 8 runs (32 atoms, spin-polarised): from 14 s (16 k-points) to 28 s (12 k-points) on 16 vCPUs (Intel Xeon), summing to 2.6 min.", "UppASD, classical Heisenberg Monte Carlo temperature scan with the model's ground state (2 spins and 14 couplings per cell, supercells of some thousands of spins): 24 s on 16 vCPUs (AMD EPYC).", "Together these used 52 vCPU-minutes."]}}